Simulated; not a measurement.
{"formula": "Y3TaO7", "space_group": "C222_1", "property": "quasiparticle band gap", "method": {"name": "G₀W₀ from r²SCAN, without phonons or spin–orbit coupling, but for the values that name the coupling", "program": "dft", "known_error": "In our tests on 47 oxides of early transition metals, G₀W₀ from r²SCAN was nearly always too wide: by 0.3 eV on average against ten band gaps, and by 1.2 against 37 edges of absorption. With Ti, V or Cr that is probably partly because our basis is incomplete."}, "notes": ["For the gap with spin–orbit coupling, each band edge is moved as the coupling moves it in r²SCAN.", "Excitons absorb light below this gap: by some tens of meV in a covalent semiconductor, by up to several tenths of an eV in an oxide, and by 1 to 4 eV where molecular ions or separate groups, such as NO₂⁻ or VO₄³⁻, hold them.", "The DFT code gives the quasiparticle levels, and our own scripts extrapolate them in plane waves and k-points and interpolate them onto a denser mesh of k-points.", "Coordinates of k are in the reciprocal axes of the conventional cell."], "structure": {"cell": {"a": 7.505, "b": 10.491, "c": 7.432}, "sites": [["Y", "4a", -0.0324, 0, 0], ["Y", "8c", 0.2328, 0.2675, 0.2579], ["Ta", "4a", 0.4982, 0, 0], ["O", "4b", 0, 0.1396, 0.25], ["O", "4b", 0, 0.433, 0.25], ["O", "4b", 0, 0.8712, 0.25], ["O", "8c", 0.1804, 0.3717, 0.5425], ["O", "8c", 0.2046, 0.3772, 0.9755]], "relaxed_in": "r²SCAN", "starting_structure": "a measured one from the Crystallography Open Database"}, "values": {"band_gap_eV": 5.83, "gap_type": "indirect", "valence_top_at": "zone-boundary point k = (0, 1, 0)", "conduction_bottom_at": "Γ", "least_direct_gap_eV": 6.11, "least_direct_gap_at": "Γ", "numerical_error_eV": 0.08, "quasiparticle_weight_at_valence_top": 0.77, "quasiparticle_weight_at_conduction_bottom": 0.81, "gap_between_the_same_states_in_r²SCAN_eV": 4.08, "gap_between_the_same_states_with_bare_exchange_eV": 14.6, "band_gap_with_spin_orbit_eV": 5.76, "least_direct_gap_with_spin_orbit_eV": 6.0}, "ground_state": {"method": "r²SCAN", "program": "dft", "energy_above_hull_meV_per_atom": 0, "band_gap_eV": 4.09, "band_gap_with_spin_orbit_eV": 4.02, "magnetic_order": "none"}, "notes_on_the_results": {"notes": ["On 27 k-points, with the screening and the empty bands cut off at 100 eV, G₀W₀'s gap is an unconverged 5.52 eV. Extrapolating the mesh, from 8 and 27 points, changes that by −0.01 eV. Extrapolating the basis, by runs with harder PAW files and cutoffs of up to 260 eV on a coarser mesh, and by a remainder that is fitted to higher cutoffs in small cells, changes it by +0.32 eV. The numerical error is about ±0.08 eV, mostly from the basis."]}, "run_times": {"this_property": ["G₀W₀@r²SCAN quasiparticle energies with their ground state, 4 runs (22 atoms): from 14 s (2 k-points, 752 bands, 100 eV screening cutoff) to 83 s (8 k-points, 752 bands, 100 eV screening cutoff) on 4 vCPUs (AMD EPYC), summing to 3.2 min.", "G₀W₀@r²SCAN quasiparticle energies with their ground state, 2 runs (22 atoms): 75 s (2 k-points, 2,887 bands, 260 eV screening cutoff) and 84 s (3×3×3 k-mesh, 752 bands, 100 eV screening cutoff) on 16 vCPUs (AMD EPYC).", "r²SCAN single point with band energies, 2 runs (22 atoms, 36 k-points): 14 s (bands at 2 k-points) and 19 s (bands at 8 k-points) on 4 vCPUs (AMD EPYC).", "r²SCAN+SOC single point with band energies (22 atoms, 36 k-points, with a search for the band edges over many further k-points): 28 s on 16 vCPUs (AMD EPYC).", "Together these used 65 vCPU-minutes."]}}